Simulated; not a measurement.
{"formula": "Mg3In4Al", "space_group": "I4/mmm", "property": "plasma frequency and Fermi velocity", "method": {"name": "r²SCAN", "program": "The DFT code and BoltzTraP2 26.3.1", "known_error": "In our tests on 28 metals, its plasma frequencies missed the measured ones by 13% in the median and were mostly too high, most of all in the magnets Fe and FeSn, at 1.7 and 2.6 times the measured."}, "notes": ["BoltzTraP2 interpolated the bands from 1826 irreducible k-points. The sums over the Fermi surface are at 300 K, without spin–orbit coupling. The plasma frequency is Drude's, unscreened. All electrons are taken to have one mean free path λ, which isn't calculated. Correlations that make electrons heavier are left out."], "structure": {"cell": {"a": 4.54, "c": 17.292}, "sites": [["Mg", "2a", 0, 0, 0], ["Mg", "4e", 0, 0, 0.2486], ["In", "8g", 0, 0.5, 0.1232], ["Al", "2b", 0, 0, 0.5]], "relaxed_in": "r²SCAN", "starting_structure": "a calculated one from the Alexandria database"}, "values": {"plasma_frequency_eV": 8.31, "rms_fermi_velocity_1e5_m_per_s": 12.7, "resistivity_times_mean_free_path_1e-16_ohm_m2": 9.54, "lowest_plasma_frequency_eV": 7.23, "highest_plasma_frequency_eV": 8.81, "resistivity_times_mean_free_path_along_best_axis_1e-16_ohm_m2": 8.64, "resistivity_times_mean_free_path_along_worst_axis_1e-16_ohm_m2": 12.0}, "ground_state": {"method": "r²SCAN", "program": "dft", "energy_above_hull_meV_per_atom": 59, "magnetic_order": "none"}, "notes_on_the_results": {"notes": ["The plasma frequency is 8.81 eV in the ab plane and 7.23 along c, with a root mean square of 8.31. On their own k-mesh, these sums have 0.36 states per eV and atom at the Fermi level.", "The resistivity times λ is 8.64 × 10⁻¹⁶ Ω m² in the ab plane and 12.0 along c, with a harmonic mean of 9.54.", "The remaining notes are on the crystal's structure and ground state.", "The crystal's relaxation began in space group C2/m with 8 atoms in the primitive cell, and ended within 0.03 Å of the higher symmetry of space group I4/mmm."]}, "run_times": {"this_property": ["r²SCAN single point with band energies, 2 runs (8 atoms, 243 k-points): 13 s (bands at 48 k-points) and 15 s (bands at 108 k-points) on 4 vCPUs (AMD EPYC).", "r²SCAN single point with band energies, 7 runs (8 atoms, 243 k-points): from 8 s (bands at 264 k-points) to 23 s (bands at 1,826 k-points) on 16 vCPUs (AMD EPYC), summing to 88 s.", "BoltzTraP2, band interpolation and Boltzmann transport, 5 runs (8 atoms, 7 bands): from 14 s (48 irreducible k-points) to 44 s (1,826 irreducible k-points) on 4 vCPUs (AMD EPYC), summing to 2.0 min.", "Together these used 33 vCPU-minutes."]}}